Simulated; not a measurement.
{"formula": "CaMnCl6", "space_group": "C2", "property": "magnetic ground state among collinear orders", "method": {"name": "r²SCAN+U+rVV10 (U = 1.7 eV on Mn)", "program": "dft", "known_error": "On oxides and halides with a U in our tests, it told rightly whether a magnet has a net moment or is an antiferromagnet in 158 of 184, missed measured ordered moments by 0.3 μB on average, and gave an order to 10 of 11 that really have none. Its competing phases and elements may have used any of our builds. Put on one zero, their energies agreed within 0.13 meV per atom in nine of ten, but about one magnetic run in fifty ended in another state."}, "notes": ["The moments are spins alone, and a site's is that within a sphere whose radius is about 0.4 of its atom's shortest bond.", "A label such as Cl1 counts that element's sites, in the structure's order.", "In our tests on five chlorides and bromides, the gap in r²SCAN with a U was up to 1.5 eV too narrow."], "caution": "Some of these results are doubtful; see the notes after them.", "structure": {"cell": {"a": 6.483, "b": 11.248, "c": 6.075, "beta": 111.13}, "sites": [["Ca", "2a", 0, 0, 0], ["Mn", "2a", 0, 0.3314, 0], ["Cl", "4c", 0.2242, 0.1899, 0.2448], ["Cl", "4c", 0.2183, 0.4767, 0.2406], ["Cl", "4c", 0.2138, 0.3274, 0.7722]], "relaxed_in": "r²SCAN+U+rVV10 (U = 1.7 eV on Mn)", "starting_structure": "a guess, made by putting other elements into another crystal's structure, and relaxing or resizing it with learned potentials"}, "values": {"magnetic_order": "ferromagnetic", "kind_of_order_is_decided_in_this_method": false, "net_moment_μB_per_formula_unit": 3.0, "magnetisation_T": 0.17, "site_moments_μB": {"Mn": 3.16, "Cl1": -0.06, "Cl2": -0.06, "Cl3": -0.05}, "list_of_orders": [{"order": "parallel spins", "energy_meV_per_magnetic_atom": 0}, {"order": "spins opposed in none of the Mn–Mn pairs at 6.08 Å, 2/3 at 6.49 Å and all at 7.11 Å", "energy_meV_per_magnetic_atom": 0.2}, {"order": "spins opposed in all of the Mn–Mn pairs at 6.08 Å, none at 6.49 Å and all at 7.11 Å", "energy_meV_per_magnetic_atom": 0.8}, {"order": "spins opposed in none of the Mn–Mn pairs at 6.08 Å, 2/3 at 6.49 Å and none at 7.11 Å", "energy_meV_per_magnetic_atom": 0.8}]}, "ground_state": {"method": "r²SCAN+U+rVV10", "program": "dft", "energy_above_hull_meV_per_atom": 42}, "notes_on_the_results": {"notes": ["By their coarse meshes of k-points, the list's energies can be several meV off.", "The magnetic order is undecided, since the lowest states are too close to rank with confidence. One of them has opposed spins and no net moment, and the values are for another.", "This is the lowest state found from 11 collinear starts. The list's distances and energies, per Mn, are from rougher runs with fewer k-points, on the structure relaxed from parallel spins. With the full k-points, and relaxed only where that promised a gain, the best other state lies 0.2 meV per Mn higher. The gap depends on the order: in r²SCAN+U+rVV10 and on the same k-points, another state, with opposed spins and no net moment, has a gap that is 0.20 eV wider. The list leaves out further states, from +1.1 up."]}}